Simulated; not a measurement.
{"formula": "AgRu3O12", "space_group": "R3c", "property": "orbital make-up of the electronic states", "method": {"name": "r²SCAN, with Löwdin's projections of the states", "program": "our DFT code", "known_error": "In our tests on 61 crystals, our DFT code and VASP agreed within 0.05 eV on a centre and 1 point on a share nine times in ten, but another choice of orbitals often changes a share by 10 to 60% of itself, and typically moves a centre by 0.1 eV, or by 0.3 for an early metal's d and 0.7 for a metal's p."}, "notes": ["Our DFT code projects the states on free atoms' orbitals, made orthogonal by Löwdin's method, and our own script averages over energy, so counts and shares are approximate.", "A shell's centre is the mean energy of the middle 80% of its filled states, over all its element's atoms, and its marks are the means around their 10% and 90% points. Its count includes its share of the bonds, so a formally empty shell has one too.", "What a shell has below the lowest energy that is counted, as in the 2s bands of N, O and F, is left out, so its count can be short.", "Energies are from the valence-band top, and states are counted down to −12 eV. A shell may have gaps between its marks, so its centre is a mean and needn't be a level. Weight in a distant band can pull a mark far out, and the centre too.", "The shares of the highest filled and the lowest empty state are means over any states that are degenerate with them. Those within 0.3 eV can differ, since a flatter band nearby can outweigh that state.", "The rest of the states lies in shells that aren't named, such as most elements' outer s, or in no orbital, as between the atoms. Most metals' empty p shells aren't projected on, so their neighbours' counts and shares take in part of that weight.", "The remaining notes are on the crystal's structure and ground state.", "r²SCAN can choose the wrong magnetic order, or give one to a crystal that really has none."], "caution": "The crystal's structure or ground state is in some doubt; see the notes after the results.", "values": {"filled_shells": {"Ag 4d": {"electrons_per_atom": 9.6, "centre_eV": -3.08, "lower_mark_eV": -5.2, "upper_mark_eV": -1.6}, "Ru 4d": {"electrons_per_atom": 5.1, "centre_eV": -7.46, "lower_mark_eV": -7.9, "upper_mark_eV": -5.9}, "O 2p": {"electrons_per_atom": 4.5, "centre_eV": -4.55, "lower_mark_eV": -7.6, "upper_mark_eV": -2.8}}, "shares_within_0.3_eV_of_the_valence_band_top_percent": {"O 2p": 58, "Ru 4d": 36, "Ag 4d": 1, "the rest": 5}, "shares_within_0.3_eV_of_the_conduction_band_bottom_percent": {"O 2p": 59, "Ru 4d": 36, "Ag 4d": 1, "the rest": 3}, "shares_of_the_highest_filled_state_percent": {"O 2p": 59, "Ru 4d": 37, "the rest": 4}, "shares_of_the_lowest_empty_state_percent": {"O 2p": 60, "Ru 4d": 37, "the rest": 3}, "other_spins_edge_below_the_valence_band_top_eV": 1.56, "other_spins_edge_above_the_conduction_band_bottom_eV": 0.17, "top_and_bottom_have_opposite_spins": false}, "structure": {"cell": {"a": 8.785, "c": 30.509}, "sites": [["Ag", "6a", 0, 0, 0], ["Ru", "18b", 0.0417, 0.3122, 0.085], ["O", "18b", 0.1114, 0.2565, 0.0382], ["O", "18b", 0.1503, 0.3836, 0.4038], ["O", "18b", 0.2163, 0.4311, 0.1191], ["O", "18b", 0.2255, 0.4315, 0.2777]], "relaxed_in": "r²SCAN", "starting_structure": "a calculated one from the Alexandria database"}, "ground_state": {"method": "r²SCAN", "program": "our DFT code", "energy_above_hull_meV_per_atom": 78, "magnetic_order": "ferromagnetic", "kind_of_order_is_decided_in_this_method": false}, "notes_on_the_results": {"notes": ["The remaining notes are on the crystal's structure and ground state.", "The magnetic order is undecided, since a rougher run with opposed spins, which are slight within the atomic spheres, ended near or below parallel spins and wasn't followed up.", "In r²SCAN, a gap as narrow as this crystal's is often half the real one, or less."]}, "run_times": {"this_property": ["Our DFT code, r²SCAN single point with density of states (32 atoms, 5×5×5 k-mesh, 8×8×8 k-mesh for the density of states, spin-polarised): 4.8 min on 16 vCPUs (AMD EPYC)."]}}